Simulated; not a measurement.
{"formula": "Ni5Ge", "space_group": "Cmmm", "property": "electric field gradients and quadrupole couplings", "method": {"name": "r²SCAN", "program": "our DFT code", "known_error": "In our tests on 74 crystals, none a known magnet or with a U, 83 quadrupole couplings lay typically 10% from the measured ones, but small ones can be far off, and in four salts with nearly degenerate d orbitals Fe's Mössbauer splittings were mostly 1.6 to 3 times too large."}, "notes": ["The gradients are for atoms at rest. Vzz is the tensor's principal value of largest size. A coupling is the size of eQVzz/h, for the isotope's tabulated quadrupole moment Q (Stone, IAEA, INDC(NDS)-0833, 2021). A site's number counts its element's sites in the structure's order.", "The gradients are those of the magnetic state, whose order, uneven filling of the orbitals or slight distortion can give a site a gradient or an asymmetry that the structure's symmetry forbids. Where it makes a site's atoms differ, the largest is given. An NQR line leaves out the hyperfine field of that order, which would split it.", "The remaining notes are on the crystal's structure and ground state.", "r²SCAN can give a metal moments that are too large, or that the real one lacks, and can choose the wrong order."], "caution": "Some of these results are doubtful; see the notes after them.", "values": {"sites": {"Ni1": {"Vzz_1e21_V_per_m2": 2.46, "asymmetry": 0.83, "isotope": "61Ni", "quadrupole_coupling_size_MHz": 9.64, "highest_NQR_line_MHz": 5.35}, "Ni2": {"Vzz_1e21_V_per_m2": -1.4, "asymmetry": 0.58, "isotope": "61Ni", "quadrupole_coupling_size_MHz": 5.49, "highest_NQR_line_MHz": 2.89}, "Ni3": {"Vzz_1e21_V_per_m2": 0.54, "asymmetry": 0.98, "isotope": "61Ni", "quadrupole_coupling_size_MHz": 2.13, "highest_NQR_line_MHz": 1.22}, "Ge": {"Vzz_1e21_V_per_m2": 0.23, "asymmetry": 0.72, "Vzz_axis": "along c", "isotope": "73Ge", "quadrupole_coupling_size_MHz": 1.11, "highest_NQR_line_MHz": 0.177}}}, "structure": {"cell": {"a": 3.554, "b": 10.431, "c": 3.522}, "sites": [["Ni", "2a", 0, 0, 0], ["Ni", "4i", 0, 0.3315, 0], ["Ni", "4j", 0, 0.1662, 0.5], ["Ge", "2c", 0.5, 0, 0.5]], "relaxed_in": "r²SCAN", "starting_structure": "a calculated one from the Alexandria database"}, "ground_state": {"method": "r²SCAN", "program": "our DFT code", "energy_above_hull_meV_per_atom": 35, "magnetic_order": "ferromagnetic"}, "notes_on_the_results": {"notes": ["At Ge, a coarser mesh of k-points changes the gradient by 15%.", "By Löwdin's projections, Ge's p orbital along the axis of Vzz holds 1.07 electrons, and the two across it 1.08 each on average. These counts move charge from anions to cations, so they compare only between sites with like neighbours, and to about 0.03 electron. In our tests an imbalance of under 0.2 electron followed the gradient poorly.", "The gradient at Ni1, Ni2 and Ni3 is less sure than the known error says. In our repeats of gradients over 0.3 × 10²¹ V/m² that passed our other checks, our DFT code's and VASP's sizes differed by over a quarter at 17 of 48 sites of Ni and 12 of 44 of Ir, against 4% of all others.", "At Ni1, Ni2 and Ni3, a coarser mesh of k-points may change the gradient by up to a quarter, or by 0.04 × 10²¹ V/m² where it is small.", "Where the asymmetry is near 1, Vzz's sign and axis say little."]}, "run_times": {"this_property": ["Our DFT code, r²SCAN single point with electric field gradients, 2 runs (6 atoms, spin-polarised): 50 s (2,808 k-points) and 1.8 min (6,120 k-points) on 16 vCPUs (AMD EPYC).", "Our DFT code, r²SCAN single point (6 atoms, 1,344 k-points, spin-polarised): 76 s on 4 vCPUs (AMD EPYC).", "Together these used 47 vCPU-minutes."]}}